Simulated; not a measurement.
{"formula": "Zr2Ti2Co", "space_group": "C2/m", "property": "optical response and colour of a metal", "method": {"name": "r²SCAN", "program": "dft", "known_error": "In our tests on 21 metals, its reflectance near 633 nm missed the measured one by 4 percentage points in the median, but by 19 to 28 in copper, TiN and AuAl₂, and in an earlier test by 38 in VN."}, "notes": ["The spectrum is that of independent particles, without local fields or spin–orbit coupling. The free electrons' damping isn't calculated, but taken as 0.1 eV. The transitions between bands are smeared by 0.1 eV, and their lifetimes, which would smooth peaks and dips, are left out.", "A reflectance is a flat surface's at normal incidence, and the colour is that of its mirror reflection in daylight. They and ε are means over polarisations. The film is free-standing and has that mean ε, and the sunlight is AM1.5G. The sphere is far smaller than the wavelength, and a value for a range is a mean over photon energy.", "The lowest plasmon is taken as the first energy at which ε₁ rises through zero with an ε₂ under 2, or under 5 if that zero is sharp. The strongest peak of energy loss can lie far higher. Over 8 eV ε₁ often grazes zero, so the plasmon can be many eV wide, and another zero could have counted. Its energy hasn't been tested against measurement.", "The remaining notes are on the crystal's structure and ground state.", "r²SCAN puts the magnetic metals Cr, Fe and Co too low in energy beside many of their compounds, so one that has been made can seem unstable, most of all where that element is among its competing phases."], "structure": {"cell": {"a": 10.534, "b": 3.128, "c": 11.925, "beta": 111.53}, "sites": [["Zr", "4i", 0.002, 0, 0.183], ["Zr", "4i", 0.2161, 0, 0.6467], ["Ti", "4i", 0.3385, 0, 0.9511], ["Ti", "4i", 0.4575, 0, 0.5897], ["Co", "4i", 0.3004, 0, 0.1811]], "relaxed_in": "r²SCAN", "starting_structure": "a calculated one from the Alexandria database"}, "values": {"unscreened_plasma_energy_of_free_electrons_eV": 2.66, "least_unscreened_plasma_energy_over_polarisations_eV": 1.82, "polarisation_of_plasmon_and_onset": "in the direction in which the crystal conducts best", "lowest_plasmon_eV": 16.39, "interband_onset_eV": null, "reflectance_percent": {"450 nm": 54, "550 nm": 56, "633 nm": 59, "650 nm": 59}, "permittivity_at_633_nm": {"ε1": -2.1, "ε2": 25}, "interband_ε2": {"0.5 eV": 82, "0.75 eV": 63, "1 eV": 47, "1.25 eV": 38, "1.5 eV": 31, "2 eV": 24, "3 eV": 18, "5 eV": 8.8}, "plasmonic_quality_−ε1/ε2_at_633_nm": 0.09, "colour_CIELAB": {"L*": 80, "a*": 0, "b*": 3, "C*": 3}, "sunlight_absorbed_by_an_opaque_piece_percent": 39, "daylight_through_a_10_nm_film_percent": 19, "width_of_hyperbolic_range_eV": 0.0, "absorption_of_a_small_sphere_in_water_um2_per_um3": {"400 to 700 nm": 13, "700 to 1350 nm": 4.1}, "mean_interband_ε2_from_800_to_2500_nm": 50}, "ground_state": {"method": "r²SCAN", "program": "dft", "energy_above_hull_meV_per_atom": 103, "magnetic_order": "none"}, "notes_on_the_results": {"notes": ["The free electrons' plasma energy is 2.66 eV (3.6 along b, 2.2 at 20° from a and 1.8 at 42° from c). The plasmon is given for light polarised in the direction in which the crystal conducts best. With the transitions between bands, the lowest plasmon lies at 16.39 eV, where that polarisation's ε₁ rises through zero and ε₂, with the free electrons' part, is 0.59.", "For light polarised in the direction in which the crystal conducts best, the ε₂ of the transitions between bands is already over 1 at 0.3 eV, the lowest energy that is looked at, so no onset is given. A clear window, in which it stays under 1 just above the plasmon, is looked for only where the plasmon lies under 5 eV.", "At 633 nm, by axis, ε is −4.6 + 25i along b, −2.5 + 27i along a and 0.67 + 22i perpendicular to the ab plane. Depending on the polarisation, the reflectance runs from 55 to 61%, a contrast of 6 points.", "The absorption of a small sphere of it in water has no strong, clear peak between 0.5 and 5 eV, but rises to 59 μm² per μm³ by 5 eV. The sphere's plasmon needs ε₁ near −3.5 and a small ε₂.", "From 0.3 eV, the lowest energy that is looked at, to 1.83 eV, ε₁ is negative for one polarisation and positive for another, and that is the widest of several such stretches. But to count as hyperbolic it has to be larger in size than ε₂ in both, and no such range is 0.05 eV wide. Within that stretch it comes nearest at 0.46 eV, where ε is −23 + 99i along b and 18 + 82i at 33° from a."]}, "run_times": {"this_property": ["r²SCAN single point with independent-particle optics (10 atoms, 384 k-points, 192-point k-mesh for the optics, 171 bands, k·p interpolation between the k-points): 50 s on 16 vCPUs (AMD EPYC)."]}}